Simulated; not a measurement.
{"material": "amorphous Al₆₄P₂₅B₁₁ oxide", "nominal_atomic_percent": {"Al": 23.27, "B": 4.0, "O": 63.64, "P": 9.09}, "how_its_cells_were_made": "The learned potential PET-MAD-S 1.6 cooled 6 melts of about 99 atoms (starting temperature 4000 to 4400 K) at 110 to 120 K/ps, with its pressure corrected to DFT's, to 45% of their starting temperature, and then to 300 K in a few ps. VASP, in r²SCAN+rVV10 without spin, then relaxed each glass's atoms and volume at 0 K. Springs kept the hot anions from pairing. So fast a quench leaves more disorder than a real glass has, and the composition may really crystallise or unmix.", "cell": "Number 2 of 6. One cell's values scatter about the glass's.", "atoms_in_the_cell": {"Al": 23, "B": 4, "O": 63, "P": 9}, "structure": {"method": "A learned potential's quench, last relaxed in r²SCAN+rVV10 by our DFT code.", "cubic_cell_side_angstrom": 10.676, "positions_angstrom": {"Al": [[4.41, 5.74, 5.52], [10.02, 3.39, 8.94], [6.54, 8.2, 8.77], [8.66, 8.74, 4.05], [6.74, 9.6, 1.97], [9.38, 4.12, 3.57], [2.07, 10.63, 9.37], [9.56, 9.04, 1.59], [2.42, 3.49, 10.45], [0.25, 4.73, 5.73], [7.45, 4.98, 5.38], [9.62, 2.3, 5.9], [4.44, 10.59, 0.85], [4.64, 8.72, 6.53], [10.22, 0.89, 3.67], [4.78, 7.46, 0.82], [0.84, 10.52, 6.6], [6.69, 6.41, 3.13], [0.38, 6.74, 3.16], [5.88, 4.71, 0.37], [4.54, 3.58, 8.1], [4.63, 6.26, 8.48], [1.72, 2.63, 7.96]], "B": [[1.82, 6.2, 7.4], [4.66, 10.08, 8.83], [6.24, 2.08, 1.15], [0.92, 8.35, 10.23]], "O": [[5.99, 1.06, 5.59], [9.15, 4.87, 8.68], [10.29, 9.48, 7.3], [9.68, 7.71, 2.83], [5.17, 4.76, 9.43], [2.0, 9.47, 5.72], [3.07, 0.34, 1.83], [5.14, 9.06, 1.41], [8.09, 1.83, 6.72], [5.81, 2.41, 7.66], [8.03, 9.31, 0.89], [3.33, 2.28, 4.28], [2.81, 5.15, 0.15], [7.61, 6.78, 9.22], [10.64, 5.36, 4.1], [9.46, 10.11, 3.09], [1.31, 7.17, 6.42], [0.23, 8.87, 0.57], [9.57, 3.83, 1.81], [7.61, 2.3, 1.51], [0.81, 1.11, 2.51], [3.29, 2.81, 9.09], [9.34, 2.37, 4.04], [7.14, 8.14, 3.2], [0.98, 3.42, 9.48], [9.64, 7.11, 7.8], [5.36, 9.44, 5.15], [5.16, 7.35, 9.83], [4.01, 9.87, 7.66], [1.14, 3.31, 5.12], [9.25, 8.0, 5.55], [9.11, 2.71, 10.27], [6.57, 3.45, 5.51], [6.34, 0.09, 3.29], [1.53, 9.02, 9.25], [1.63, 0.79, 7.89], [1.09, 5.07, 7.24], [3.81, 10.58, 9.87], [5.49, 7.53, 7.43], [2.88, 6.48, 8.13], [3.59, 7.53, 5.55], [5.93, 9.81, 9.13], [5.42, 3.13, 0.96], [10.61, 0.77, 5.43], [7.88, 8.84, 7.6], [1.36, 0.81, 0.06], [4.72, 5.04, 7.08], [3.05, 7.4, 1.09], [1.15, 5.95, 1.82], [2.98, 3.03, 6.7], [9.22, 4.16, 5.67], [7.94, 5.2, 3.63], [7.65, 5.84, 6.91], [1.62, 7.69, 3.99], [3.12, 4.78, 4.87], [10.55, 2.66, 7.41], [7.64, 4.58, 0.42], [2.32, 2.7, 1.32], [5.71, 6.12, 1.61], [5.91, 0.78, 0.97], [7.82, 10.04, 5.12], [5.91, 5.99, 4.7], [1.12, 6.92, 10.22]], "P": [[9.21, 8.46, 7.02], [6.42, 10.46, 4.77], [2.03, 6.35, 0.66], [2.09, 7.99, 5.39], [8.51, 3.38, 0.82], [8.45, 6.09, 8.17], [1.88, 1.24, 1.46], [2.71, 3.27, 5.14], [6.66, 2.23, 6.41]]}}, "density": {"method": "The volume that VASP's r²SCAN+rVV10 gave after the learned potential's quench.", "known_error": "It was 4% from the measured density (root mean square) in 45 oxide glasses and dense films.", "g_per_cm3": 2.66}, "thermal_conductivity": {"method": "Calculated by the harmonic theory of Allen and Feldman, in r²SCAN+rVV10 without spin, by our plane-wave PAW DFT code. That relaxed the cell's atoms again at its volume, to 0.003 eV/Å, and found its force constants by perturbation theory, at 500 eV and Γ. They were interpolated to 4×4×4 wavevectors, with the long-ranged forces of the Born charges. A mode's diffusivity sums its couplings to the others by the heat flux, and we gave that sum's delta function a Gaussian's standard deviation of 1.6 meV, which is four spacings of the lower half of the modes. The modes have Bose–Einstein statistics, and the structure is frozen at every temperature. Anharmonicity, the long free paths of sound waves, any electrons' heat and a film's interfaces are left out.", "known_error": "It usually reads low, and it failed its check on films. For about 55 bulk oxide glasses at room temperature, it gave a median 0.8 of the measured value, and 0.65 to 1.1 for eight in ten. About a quarter of those were measured as diffusivities, which we multiplied by our own heat capacities. For 19 oxide and nitride films the median was 0.8 too, but that range was 0.5 to 1.6, and it predicted the changes between one laboratory's films no better than assuming none. In–Zn and In–Ga–Zn oxides read 0.45 to 0.75, and no oxide of Hf or Zr could be checked. Other temperatures are nearly unchecked, and the cold values can be much lower still, as Si₃N₄'s was at 100 K.", "at_300_k_w_per_m_k": 0.879, "along_x_y_and_z_at_300_k_w_per_m_k": [0.947, 0.839, 0.85], "by_temperature_w_per_m_k": {"100 K": 0.391, "150 K": 0.569, "200 K": 0.704, "250 K": 0.804, "300 K": 0.879, "400 K": 0.978, "500 K": 1.04, "600 K": 1.08}}, "dielectric_response": {"method": "Perturbation theory in r²SCAN+rVV10 by our DFT code, on a shifted 2×2×2 mesh, with the ions' part from the harmonic modes at Γ. One soft mode can dominate that part in a cell.", "known_error": "These weren't themselves checked against measurements. In 356 oxide cells both constants were a median 2% above those of a method in VASP, whose static constant erred by about 25% against measured oxides. That one was 1.6 to 1.8 times too high for five of nine films with much La or Zr, and only 0.4 to 0.6 of the four highest measured constants, those of Nb₂O₅, SrTa₂O₆, LaLuO₃ and a bismuth borate.", "electronic_dielectric_constant": 2.43, "static_dielectric_constant": 6.04, "mean_born_charges_e": {"Al": 2.76, "B": 2.12, "O": -1.64, "P": 3.47}}, "run_times": ["r²SCAN+rVV10 relaxation, perturbation theory with a field and Allen–Feldman sums in our DFT code (99 atoms): 273 s on 16 vCPUs (AMD EPYC)."]}